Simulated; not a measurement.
{"formula": "FeNi5Zn2", "space_group": "I4/mmm", "property": "plasma frequency and Fermi velocity", "method": {"name": "r²SCAN", "program": "The DFT code and BoltzTraP2 26.3.1", "known_error": "In our tests on 28 metals, its plasma frequencies missed the measured ones by 13% in the median and were mostly too high, most of all in the magnets Fe and FeSn, at 1.7 and 2.6 times the measured."}, "notes": ["BoltzTraP2 interpolated the bands from 300 irreducible k-points. The sums over the Fermi surface are at 300 K, without spin–orbit coupling. The plasma frequency is Drude's, unscreened. All electrons are taken to have one mean free path λ, which isn't calculated. Correlations that make electrons heavier are left out.", "These are the figures of the magnetic order that is given, and can change much with that order.", "The remaining notes are on the crystal's structure and ground state.", "r²SCAN puts the magnetic metals Cr, Fe and Co too low in energy beside many of their compounds, so one that has been made can seem unstable, most of all where that element is among its competing phases.", "r²SCAN can give a metal moments that are too large, or that the real one lacks, and can choose the wrong order."], "structure": {"cell": {"a": 3.632, "c": 13.642}, "sites": [["Fe", "2a", 0, 0, 0], ["Ni", "2b", 0, 0, 0.5], ["Ni", "8g", 0, 0.5, 0.1214], ["Zn", "4e", 0, 0, 0.2503]], "relaxed_in": "r²SCAN", "starting_structure": "a calculated one from the Alexandria database"}, "values": {"plasma_frequency_eV": 3.18, "rms_fermi_velocity_1e5_m_per_s": 3.46, "resistivity_times_mean_free_path_1e-16_ohm_m2": 19.6, "lowest_plasma_frequency_eV": 2.43, "highest_plasma_frequency_eV": 3.5, "resistivity_times_mean_free_path_along_best_axis_1e-16_ohm_m2": 16.3, "resistivity_times_mean_free_path_along_worst_axis_1e-16_ohm_m2": 33.2}, "ground_state": {"method": "r²SCAN", "program": "dft", "energy_above_hull_meV_per_atom": 30, "magnetic_order": "antiferromagnetic"}, "notes_on_the_results": {"notes": ["The plasma frequency is 3.50 eV in the ab plane and 2.43 along c, with a root mean square of 3.18. On their own k-mesh, these sums have 0.36 states per eV and atom at the Fermi level.", "The resistivity times λ is 16.3 × 10⁻¹⁶ Ω m² in the ab plane and 33.2 along c, with a harmonic mean of 19.6."]}, "run_times": {"this_property": ["r²SCAN single point with band energies, 5 runs (16 atoms, 484 k-points, spin-polarised): from 16 s (bands at 56 k-points) to 63 s (bands at 320 k-points) on 16 vCPUs, summing to 3.8 min.", "BoltzTraP2, band interpolation and Boltzmann transport, 3 runs (16 atoms, 24 bands): from 6 s (56 irreducible k-points) to 7 s (300 irreducible k-points) on 4 vCPUs (AMD EPYC), summing to 20 s.", "Together these used 62 vCPU-minutes."]}}